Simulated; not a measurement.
{"formula": "Ta2Cr4Ge3C3", "space_group": "C2/c", "property": "altermagnetism and spin splitting", "method": {"name": "r²SCAN", "program": "dft", "known_error": "Its classing of a given order agreed with a second analysis for all 137 antiferromagnets in our tests, so it is as sure as the calculated order and structure."}, "notes": ["The values leave out spin–orbit coupling.", "The remaining notes are on the crystal's structure and ground state.", "r²SCAN puts the magnetic metals Cr, Fe and Co too low in energy beside many of their compounds, so one that has been made can seem unstable, most of all where that element is among its competing phases.", "A non-collinear magnetic order, of which none was calculated, may be lower.", "r²SCAN can give a metal moments that are too large, or that the real one lacks, and can choose the wrong order."], "caution": "The crystal's structure or ground state is in some doubt; see the notes after the results.", "values": {"is_altermagnet": false, "largest_spin_moment_within_a_sphere_μB": 1.7, "best_other_order_less_best_altermagnet_meV_per_magnetic_atom": -34}, "structure": {"cell": {"a": 9.245, "b": 5.336, "c": 12.41, "beta": 104.38}, "sites": [["Ta", "8f", 0.0507, 0.084, 0.8993], ["Cr", "8f", 0.1117, 0.4178, 0.0863], ["Cr", "8f", 0.2207, 0.4155, 0.4139], ["Ge", "4e", 0, 0.5428, 0.25], ["Ge", "8f", 0.1867, 0.1039, 0.2496], ["C", "4c", 0.25, 0.25, 0], ["C", "8f", 0.084, 0.2518, 0.5002]], "relaxed_in": "r²SCAN", "starting_structure": "a calculated one from the Open Quantum Materials Database"}, "ground_state": {"method": "r²SCAN", "program": "dft", "energy_above_hull_meV_per_atom": 52, "magnetic_order": "antiferromagnetic"}, "notes_on_the_results": {"notes": ["In the calculated order, spins are opposed in all of the Cr2–Cr2 pairs at 2.72 Å and in all of the Cr1–Cr1 pairs at 2.72 Å. An element's sites are numbered as they come in the structure. The real crystal's pattern can be another.", "It isn't an altermagnet, since an inversion takes one spin's atoms to the other's, which makes the two spins' bands the same at every k-point. Of the orders that were searched, the best altermagnet lies 34 meV per Cr higher. That compares the best order of each sort on the structure and k-points of the search's rougher runs, and so leaves out what each gains by relaxing.", "The remaining notes are on the crystal's structure and ground state.", "Against the structure on which the magnetic orders were first compared, the lowest one's relaxation strains the crystal by up to 3.3% and shifts atoms by up to 0.05 Å."]}}